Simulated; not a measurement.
{"formula": "CaY2Au4Zn", "space_group": "R-3m", "property": "plasma frequency and Fermi velocity", "method": {"name": "r²SCAN", "program": "The DFT code and BoltzTraP2 26.3.1", "known_error": "In our tests on 28 metals, its plasma frequencies missed the measured ones by 13% in the median and were mostly too high, most of all in the magnets Fe and FeSn, at 1.7 and 2.6 times the measured."}, "notes": ["BoltzTraP2 interpolated the bands from 826 irreducible k-points. The sums over the Fermi surface are at 300 K, without spin–orbit coupling. The plasma frequency is Drude's, unscreened. All electrons are taken to have one mean free path λ, which isn't calculated. Correlations that make electrons heavier are left out."], "structure": {"cell": {"a": 4.946, "c": 24.123}, "sites": [["Ca", "3a", 0, 0, 0], ["Y", "6c", 0, 0, 0.2431], ["Au", "6c", 0, 0, 0.1226], ["Au", "6c", 0, 0, 0.3814], ["Zn", "3b", 0, 0, 0.5]], "relaxed_in": "r²SCAN", "starting_structure": "a calculated one from the Alexandria database"}, "values": {"plasma_frequency_eV": 4.43, "rms_fermi_velocity_1e5_m_per_s": 5.79, "resistivity_times_mean_free_path_1e-16_ohm_m2": 16.2, "lowest_plasma_frequency_eV": 4.38, "highest_plasma_frequency_eV": 4.53, "resistivity_times_mean_free_path_along_best_axis_1e-16_ohm_m2": 15.9, "resistivity_times_mean_free_path_along_worst_axis_1e-16_ohm_m2": 16.3}, "ground_state": {"method": "r²SCAN", "program": "dft", "energy_above_hull_meV_per_atom": 88, "magnetic_order": "none"}, "notes_on_the_results": {"notes": ["The plasma frequency is 4.38 eV in the ab plane and 4.53 along c, with a root mean square of 4.43. On their own k-mesh, these sums have 0.48 states per eV and atom at the Fermi level.", "The resistivity times λ is 16.3 × 10⁻¹⁶ Ω m² in the ab plane and 15.9 along c, with a harmonic mean of 16.2."]}, "run_times": {"this_property": ["r²SCAN single point with band energies, 2 runs (8 atoms, 256 k-points): 20 s (bands at 58 k-points) and 30 s (bands at 132 k-points) on 4 vCPUs (AMD EPYC).", "r²SCAN single point with band energies, 5 runs (8 atoms, 256 k-points): from 12 s (bands at 396 k-points) to 18 s (bands at 826 k-points) on 16 vCPUs (AMD EPYC), summing to 69 s.", "BoltzTraP2, band interpolation and Boltzmann transport, 4 runs (8 atoms, 5 bands): from 7 s (58 irreducible k-points) to 9 s (826 irreducible k-points) on 4 vCPUs, summing to 31 s.", "Together these used 24 vCPU-minutes."]}}